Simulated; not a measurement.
{"formula": "BaPd(IO3)4", "space_group": "P1", "property": "the gap and the moments in HISS, a hybrid with two range separations", "method": {"name": "a middle-range hybrid, starting from the crystal as relaxed in r²SCAN", "program": "dft", "run_in": "HISS", "in_general": "HISS has exact exchange only at middle range (Lucero et al., 2012). Spin–orbit coupling and zero-point motion are left out. Allowing for those, in our tests it usually beat HSE06 in main-group semiconductors above 1.5 eV (tetrahedral ones mostly within 0.3), copper and silver halides, and wide-gap ionic crystals, though there it stays too narrow. Narrower gaps were too wide, and transition-metal oxides' by up to 3 eV. The DFT code gives the levels and the moments, and our own scripts find the band edges among them.", "caveats": ["The authors of HISS fitted its three parameters partly to the band gaps of a small set of solids, and this crystal may have been among them."]}, "notes": ["The DFT code calculated the crystal as relaxed in r²SCAN, with no atom moved, in HISS, which has exact exchange only at middle range, on PBE: at most 36%, where two electrons are 0.8 Å apart, and none where they meet or are far apart."], "structure": {"cell": {"a": 5.835, "b": 7.374, "c": 8.109, "alpha": 105.35, "beta": 94.36, "gamma": 112.66}, "sites": [["Ba", "1a", 0.0008, 0.0003, 0.0003], ["Pd", "1a", 0.2191, 0.9977, 0.4747], ["I", "1a", 0.3011, 0.6928, 0.6898], ["I", "1a", 0.3075, 0.6432, 0.1739], ["I", "1a", 0.6111, 0.3441, 0.848], ["I", "1a", 0.6823, 0.308, 0.3425], ["O", "1a", 0.0326, 0.3955, 0.0943], ["O", "1a", 0.0801, 0.7809, 0.5928], ["O", "1a", 0.111, 0.7894, 0.2356], ["O", "1a", 0.1692, 0.697, 0.8862], ["O", "1a", 0.2919, 0.2109, 0.7066], ["O", "1a", 0.3401, 0.2131, 0.3528], ["O", "1a", 0.424, 0.6436, 0.3865], ["O", "1a", 0.483, 0.3109, 0.0417], ["O", "1a", 0.5765, 0.9396, 0.774], ["O", "1a", 0.6306, 0.6018, 0.8781], ["O", "1a", 0.688, 0.0639, 0.2283], ["O", "1a", 0.8121, 0.3393, 0.5637]], "relaxed_in": "r²SCAN", "starting_structure": "a measured one from the Crystallography Open Database"}, "values": {"band_gap_by_HISS_in_eV": 4.87, "excess_of_the_least_direct_gap_over_the_band_gap_by_HISS_in_eV": 0.04}, "notes_on_the_results": {"notes": ["Band gap (HISS): 4.87 eV, indirect, from the zone-boundary point k = (0, 0, 0.5) to the zone-boundary point k = (0.5, 0, −0.5). The least direct gap is 4.92 eV, at the zone-boundary point k = (0.5, 0, −0.5). r²SCAN's own gap is 2.35 eV, and its least direct gap is 2.41 eV. Here k is in the reciprocal axes of the conventional cell."]}, "run_times": {"this_calculation": ["HISS single point with band energies (18 atoms, 36 k-points, bands at 7 k-points): 3.5 min on 16 vCPUs (AMD EPYC)."]}}